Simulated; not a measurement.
{"formula": "EuAlF6", "space_group": "Fm-3m", "property": "relaxed structure and formation energy", "method": {"name": "r²SCAN", "program": "dft", "known_error": "On oxides and halides in our tests, it missed measured formation enthalpies by 0.07 eV per atom and volumes by 1% on average. Its competing phases and elements may have used any of our builds. Put on one zero, their energies agreed within 0.13 meV per atom in nine of ten, but about one magnetic run in fifty ended in another state."}, "notes": ["A learned potential took the relaxation's first steps, and DFT finished it. No distortion of lower symmetry was looked for, except any that an order of spins or orbitals brings, so the crystal may be unstable against one.", "The hull is built from a list of measured and predicted phases of these elements, in the same method. Most of those were relaxed by a learned potential and then loosely by DFT, which in a few left the potential's cell as it was.", "The formation energy is relative to distorted bcc Eu (antiferromagnetic in r²SCAN), fcc Al and F₂ molecules.", "Our list of phases has no other structure of this formula, so none was compared.", "r²SCAN puts Eu's filled 4f levels too high, which narrows the gap of a compound of divalent Eu or closes it, and its volume can be 5% too small. It also binds trivalent Eu too weakly, by about 0.6 eV for each Eu atom beyond its usual error, in our test against measurement.", "Beside the open 4f shell of trivalent Ce, Eu or Yb, the gap in r²SCAN usually opens at the 4f levels, and was 4 to 8 times too narrow in our tests on five oxides.", "r²SCAN can choose the wrong magnetic order, or give one to a crystal that really has none."], "caution": "Some of these results are doubtful; see the notes after them.", "structure": {"cell": {"a": 8.069}, "sites": [["Eu", "4a", 0, 0, 0], ["Al", "4b", 0.5, 0.5, 0.5], ["F", "24e", 0.2762, 0, 0]], "relaxed_in": "r²SCAN", "before_relaxation": {"source": "a guess, made by putting other elements into a known structure and scaling its cell", "space_group": "Fm-3m", "cell": {"a": 8.169}, "sites": [["Eu", "4a", 0, 0, 0], ["Al", "4b", 0.5, 0.5, 0.5], ["F", "24e", 0.2748, 0, 0]]}}, "values": {"formation_energy_eV_per_atom": -3.87, "energy_above_hull_meV_per_atom": 62, "cohesive_energy_eV_per_atom": 5.25, "band_gap_eV": 0.89, "gap_is_direct": false, "least_direct_gap_eV": 0.95, "density_g_per_cm3": 3.7, "volume_Å3_per_atom": 16.41, "magnetic_order": "ferromagnetic", "kind_of_order_is_decided_in_this_method": false, "net_moment_μB_per_formula_unit": 6.0, "dimensions_of_bonding": 3, "is_polar": false, "nearest_neighbours_Å": {"Al–F": 1.81, "Eu–F": 2.23}, "neighbours": {"Eu": "6 F at 2.23 Å [EuF₆ octahedron]", "Al": "6 F at 1.81 Å [AlF₆ octahedron]", "F": "1 Al at 1.81 Å and 1 Eu at 2.23 Å"}, "lowest_mixture_of_other_formulas": [{"formula": "AlF3", "space_group": "R-3c", "share_of_atoms": 0.5, "formation_energy_eV_per_atom": -3.87, "structure_is_from": "the Materials Project"}, {"formula": "EuF3", "space_group": "P6_3cm", "share_of_atoms": 0.5, "formation_energy_eV_per_atom": -3.995, "structure_is_by_analogy": true}], "energy_above_that_mixture_meV_per_atom": 62}, "notes_on_the_results": {"notes": ["The lowest orders that were compared lie within 1 meV per magnetic atom of each other, so in this method the crystal would order only below about 10 K, if at all, unless other pairs of spins couple more strongly.", "Through its 6 F, Eu shares corners with 6 Al. Through its 6 F, Al shares corners with 6 Eu.", "The EuF₃ in the mixture lies 3 meV per atom below a measured form, which is in space group Pnma (COD 1532444).", "Its Eu has a moment of about 6 μB, which marks it as trivalent, or nearly so. The real trivalent ion has no moment in its ground state, since its orbital moment, which is left out here, cancels its spin. r²SCAN also puts its one empty majority-spin 4f level at or just above the Fermi level, which closes any real gap or makes it far too narrow.", "The magnetic order is undecided, since the lowest states are too close to rank with confidence.", "A distortion to a lower symmetry strains the crystal by up to 1.3% and shifts atoms by up to 0.01 Å, which is averaged out in the structure that is given.", "Both edges of the gap belong to the majority spin. The least direct gap within one spin lies at L."]}, "run_times": {"relaxation_and_ground_state": ["The learned potential PET-OMat, first guess at the structure, which DFT may not use (8 atoms): 10 s on 4 vCPUs (Intel Xeon).", "r²SCAN single point, 9 runs (spin-polarised): from 6 s (8 atoms, 4×4×4 k-mesh) to 23 s (16 atoms, 108 k-points, light settings) on 4 vCPUs (Intel Xeon), summing to 1.9 min.", "r²SCAN single point (16 atoms, 360 k-points, spin-polarised): 22 s on 16 vCPUs (Intel Xeon).", "r²SCAN relaxation, 3 runs (spin-polarised): from 8 s (8 atoms, 7×7×7 k-mesh, 4 steps) to 2.8 min (16 atoms, 360 k-points, 6 steps) on 16 vCPUs (Intel Xeon), summing to 4.1 min.", "r²SCAN single point, 8 runs (spin-polarised): from 6 s (8 atoms, 5×5×5 k-mesh, light settings) to 26 s (8 atoms, 7×7×7 k-mesh) on 4 vCPUs (Intel Xeon), summing to 1.8 min.", "r²SCAN single point (16 atoms, 160 k-points, spin-polarised): 7 s on 16 vCPUs (AMD EPYC).", "r²SCAN relaxation (8 atoms, 5×5×5 k-mesh, spin-polarised, 7 steps): 19 s on 4 vCPUs (Intel Xeon).", "r²SCAN single point with band energies (8 atoms, 7×7×7 k-mesh, bands at 113 k-points, spin-polarised): 12 s on 16 vCPUs (Intel Xeon).", "r²SCAN single point with band energies (8 atoms, 7×7×7 k-mesh, bands at 12 k-points, spin-polarised): 26 s on 4 vCPUs (Intel Xeon).", "Together these used 94 vCPU-minutes."]}}